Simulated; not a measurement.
{"formula": "PbCdOCl2", "space_group": "P2_1/c", "property": "elastic stiffness", "method": {"name": "r²SCAN, from the stresses under strains of about 1% with the atoms relaxed, at 0 K", "program": "dft", "known_error": "In our tests of r²SCAN on semiconductors and insulators without moments, the bulk modulus was typically 6% from the measured one (167 crystals), and the shear modulus 4%, mostly too high (57)."}, "notes": ["The constants are the independent ones, in Voigt's notation, with x along a and y in the plane of a and b.", "The first three moduli are a polycrystal's, as Hill's means of Reuss's and Voigt's bounds, and they give the sound speeds and the Debye temperature. The hydrostatic bulk modulus is a single crystal's, in the limit of zero pressure. The minimum conductivity is Cahill's estimate of what vibrations alone would carry in the same solid fully disordered, at high temperature, and isn't the crystal's.", "An elastically stable crystal can still have unstable vibrations.", "The values leave out spin–orbit coupling.", "The remaining notes are on the crystal's structure and ground state.", "The gap in r²SCAN is typically 20 to 30% too narrow, by our tests.", "With spin–orbit coupling a gap in r²SCAN is usually too narrow, so it needn't be nearer the real one than the gap without."], "structure": {"cell": {"a": 6.37, "b": 12.135, "c": 5.972, "beta": 95.63}, "sites": [["Pb", "4e", 0.1719, 0.1444, 0.3228], ["Cd", "4e", 0.4676, 0.6514, 0.6263], ["O", "4e", 0.3518, 0.2456, 0.5933], ["Cl", "4e", 0.0892, 0.6565, 0.7091], ["Cl", "4e", 0.3792, 0.5389, 0.2353]], "relaxed_in": "r²SCAN", "starting_structure": "a calculated one from the Open Quantum Materials Database"}, "values": {"bulk_modulus_GPa": 30.6, "shear_modulus_GPa": 13.4, "young_modulus_GPa": 35.1, "poisson_ratio": 0.31, "elastically_stable": true, "elastic_constants_GPa": {"C11": 57.2, "C12": 21.5, "C13": 22.2, "C22": 41.0, "C23": 14.2, "C33": 69.1, "C44": 10.8, "C55": 10.8, "C66": 12.2, "C15": -2.3, "C25": 0.7, "C35": -2.2, "C46": 0.3}, "density_g_per_cm3": 5.88, "hydrostatic_bulk_modulus_GPa": 29.8, "bulk_modulus_bounds_GPa": [29.8, 31.5], "shear_modulus_bounds_GPa": [12.8, 14.1], "universal_anisotropy_index": 0.55, "bulk_over_shear_modulus": 2.28, "young_moduli_along_x_y_z_GPa": [42.1, 32.1, 59.2], "linear_compressibilities_along_x_y_z_per_TPa": [7.76, 17.3, 8.49], "longitudinal_sound_speed_km_per_s": 2.87, "transverse_sound_speed_km_per_s": 1.51, "mean_sound_speed_km_per_s": 1.69, "debye_temperature_K": 177, "minimum_lattice_thermal_conductivity_W_per_m_K": 0.41}, "ground_state": {"method": "r²SCAN", "program": "dft", "energy_above_hull_meV_per_atom": 1, "magnetic_order": "none"}, "run_times": {"this_property": ["r²SCAN relaxation in a fixed cell for the elastic constants, 9 runs (20 atoms, 48 k-points): from 25 s (2 steps) to 2.4 min (5 steps) on 4 vCPUs, summing to 12 min."]}}